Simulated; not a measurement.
{"formula": "Tl2Ac2NpS6", "space_group": "C2/m", "property": "Mössbauer parameters", "of": {"nucleus": "237Np"}, "method": {"name": "r²SCAN+rVV10", "program": "dft", "known_error": "In our tests its isomer shifts missed 6 measured ones by 6 mm/s on average, of a range of 92."}, "notes": ["The parameters are for atoms at rest. They are calculated with harder PAW data than usual. Velocities are for the γ ray of 59.54 keV. The coupling is eQVzz, for the ground level's tabulated quadrupole moment Q of +3886 mb (Stone, IAEA, INDC(NDS)-0833, 2021).", "The isomer shift is against NpAl₂, from the density at the nucleus by a straight line that is fitted to the measured shifts of 6 sites. So few sites, of which only one is in a metal, make the known error itself unsure. The one of Np(VI) was missed by 16 mm/s when it was left out of the fit. We haven't compared this nucleus's calculated couplings with measured ones.", "Spin–orbit coupling is left out, which can move the gradients at and beside Tl and Np. In our tests it moved some heavy elements' by next to nothing, and Bi's in Bi₂Se₃ by over half.", "The gradients are those of the magnetic state, whose order, uneven filling of the orbitals or slight distortion can give a site a gradient or an asymmetry that the structure's symmetry forbids.", "The remaining notes are on the crystal's structure and ground state.", "A partly filled 5f shell has several states in r²SCAN, and a calculation can end in one that is up to 0.1 eV per atom above the lowest, with another gap and another ranking of the magnetic orders.", "The ground state's moments on neptunium are the spins alone, without the orbital moments that spin–orbit coupling brings. The real moments on neptunium, and their order, may be quite different, or they may vanish.", "r²SCAN puts the filled 5f levels of neptunium too high and the empty ones too low, so the real gap may be much wider than r²SCAN's.", "With spin–orbit coupling a gap in r²SCAN+rVV10 is usually too narrow, so it needn't be nearer the real one than the gap without.", "r²SCAN+rVV10 can choose the wrong magnetic order, or give one to a crystal that really has none."], "values": {"sites": {"Np": {"isomer_shift_mm_per_s": -3, "quadrupole_coupling_mm_per_s": null}}}, "structure": {"cell": {"a": 7.494, "b": 12.82, "c": 7.643, "beta": 109.13}, "sites": [["Tl", "4g", 0, 0.1685, 0], ["Ac", "4h", 0, 0.3347, 0.5], ["Np", "2c", 0, 0, 0.5], ["S", "4i", 0.2301, 0, 0.2893], ["S", "8j", 0.2211, 0.1548, 0.7029]], "relaxed_in": "r²SCAN+rVV10", "starting_structure": "a calculated one from the Alexandria database"}, "ground_state": {"method": "r²SCAN+rVV10", "program": "dft", "energy_above_hull_meV_per_atom": 122, "magnetic_order": "antiferromagnetic"}, "notes_on_the_results": {"notes": ["At Np the calculation gives a quadrupole coupling eQVzz of +24.60 mm/s, from Vzz = +12.6 at 53° to its shortest bond (to S) and η = 0.05, with Vzz in 10²¹ V/m².", "No quadrupole coupling is given as a value, since the f shell may be partly filled, and this calculation can't be relied on for which of its orbitals are filled.", "No hyperfine field is given, since at Np it usually comes mostly from the 5f electrons' orbital moment, which needs spin–orbit coupling."]}, "run_times": {"this_property": ["r²SCAN+rVV10 single point with electric field gradients (22 atoms, 60 k-points, spin-polarised, 800 eV cutoff): 28 min on 32 vCPUs (Intel Xeon)."]}}